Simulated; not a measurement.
{"formula": "Au8In2Sb", "space_group": "C2/m", "property": "electric field gradients and quadrupole couplings", "method": {"name": "r²SCAN", "program": "dft", "known_error": "These runs use's own PAW data, which differ from the ground state's."}, "notes": ["The gradients are for atoms at rest. Vzz is the tensor's principal value of largest size. A coupling is the size of eQVzz/h, for the isotope's tabulated quadrupole moment Q (Stone, IAEA, INDC(NDS)-0833, 2021). A site's number counts its element's sites in the structure's order.", "Spin–orbit coupling is left out, which can move the gradients at and beside Au, In and Sb. In our tests it moved some heavy elements' by next to nothing, and Bi's in Bi₂Se₃ by over half."], "caution": "Some of these results are doubtful; see the notes after them.", "values": {"sites": {"Au1": {"Vzz_1e21_V_per_m2": 4.62, "asymmetry": 0.14, "Vzz_axis": "at 46° to its shortest bond (to Au)", "isotope": "197Au", "quadrupole_coupling_size_MHz": 61.1, "highest_NQR_line_MHz": 30.6}, "Au2": {"Vzz_1e21_V_per_m2": 11.0, "asymmetry": 0.23, "Vzz_axis": "along b", "isotope": "197Au", "quadrupole_coupling_size_MHz": 145, "highest_NQR_line_MHz": 73.4}, "Au3": {"Vzz_1e21_V_per_m2": -9.44, "asymmetry": 0.95, "Vzz_axis": "towards a neighbouring Au", "isotope": "197Au", "quadrupole_coupling_size_MHz": 125, "highest_NQR_line_MHz": 71.1}, "In": {"Vzz_1e21_V_per_m2": 15.4, "asymmetry": 0.15, "isotope": "115In", "quadrupole_coupling_size_MHz": 288, "highest_NQR_line_MHz": 47.9}, "Sb": {"Vzz_1e21_V_per_m2": -15.3, "asymmetry": 0.52, "isotope": "121Sb", "quadrupole_coupling_size_MHz": 201, "highest_NQR_line_MHz": 57.5}}}, "structure": {"cell": {"a": 6.947, "b": 12.976, "c": 5.38, "beta": 113.41}, "sites": [["Au", "4g", 0, 0.2272, 0], ["Au", "4i", 0.4347, 0, 0.224], ["Au", "8j", 0.2051, 0.1167, 0.7128], ["In", "4h", 0, 0.3051, 0.5], ["Sb", "2a", 0, 0, 0]], "relaxed_in": "r²SCAN", "starting_structure": "a calculated one from the Alexandria database"}, "ground_state": {"method": "r²SCAN", "program": "dft", "energy_above_hull_meV_per_atom": 78, "magnetic_order": "none"}, "notes_on_the_results": {"notes": ["By Löwdin's projections in the DFT code, Au1's d orbitals hold 9.74 electrons, and dxy + dx²−y² − (dxz + dyz)/2 − dz² is −0.03, with z along the axis of Vzz; Au2's d orbitals hold 9.72 electrons, and dxy + dx²−y² − (dxz + dyz)/2 − dz² is −0.02, with z along the axis of Vzz; Au3's d orbitals hold 9.72 electrons, and dxy + dx²−y² − (dxz + dyz)/2 − dz² is +0.02, with z along the axis of Vzz. These counts move charge from anions to cations, so they compare only between sites with like neighbours, and to about 0.03 electron. A positive imbalance makes Vzz more positive, but uneven p orbitals, which aren't counted, often outweigh it.", "The gradient at Au1, Au2 and Au3 is less sure than the known error says. Those of linear gold(I) were 11 to 38% too small, and those of square-planar gold(III) up to 1.9 mm/s off, most of all where the measured one is near zero.", "At In and Sb, a coarser mesh of k-points may change the gradient by up to a quarter, or by 0.04 × 10²¹ V/m² where it is small.", "Where the asymmetry is near 1, Vzz's sign and axis say little."]}, "run_times": {"this_property": ["r²SCAN single point with electric field gradients (11 atoms, 900 k-points): 48 s on 16 vCPUs (Intel Xeon).", "r²SCAN single point with electric field gradients on a coarser k-mesh as a check (11 atoms, 441 k-points): 2.2 min on 4 vCPUs (Intel Xeon).", "r²SCAN single point (11 atoms, 441 k-points): 24 s on 16 vCPUs (Intel Xeon).", "Together these used 28 vCPU-minutes."]}}